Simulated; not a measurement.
{"material": "amorphous Ge₄₁Sb₇Se₂₈S₂₄", "nominal_atomic_percent": {"Ge": 41.0, "S": 24.0, "Sb": 7.0, "Se": 28.0}, "how_its_cells_were_made": "A learned potential (a NEP) cooled 6 melts of about 100 atoms (starting temperature 1200 K) at 0.7 K/ps, under 0.3 GPa, and another, PET-MAD, annealed them. VASP, in r²SCAN+rVV10 without spin, then relaxed each glass's atoms and volume at 0 K. The melts were cooled under a load, which was chosen to bring six trial glasses near their measured densities. So fast a quench leaves more disorder than a real glass has, and the composition may really crystallise or unmix.", "cell": "Number 1 of 6. One cell's values scatter about the glass's.", "atoms_in_the_cell": {"Ge": 41, "S": 24, "Sb": 6, "Se": 28}, "structure": {"method": "A learned potential's quench, last relaxed in r²SCAN+rVV10 by our DFT code.", "cubic_cell_side_angstrom": 13.849, "positions_angstrom": {"Ge": [[2.37, 11.17, 10.92], [3.12, 8.22, 7.41], [1.78, 4.32, 13.63], [0.94, 2.78, 4.86], [7.24, 5.73, 0.8], [13.62, 13.34, 6.48], [12.76, 6.77, 8.18], [7.76, 7.85, 13.01], [1.73, 8.44, 1.9], [10.27, 11.67, 8.84], [11.09, 0.29, 11.53], [4.95, 6.75, 8.43], [3.49, 6.74, 12.25], [3.11, 9.31, 3.89], [0.14, 0.68, 13.57], [10.07, 2.92, 9.72], [6.31, 7.4, 4.43], [7.68, 5.09, 6.47], [4.57, 2.27, 0.03], [3.54, 0.31, 6.5], [13.38, 3.22, 7.38], [9.35, 11.48, 1.14], [7.84, 10.13, 11.61], [4.1, 12.03, 0.43], [7.81, 3.36, 12.33], [5.81, 9.2, 1.51], [1.02, 13.02, 1.45], [10.15, 5.28, 6.44], [4.66, 10.18, 10.12], [0.44, 7.21, 11.26], [13.57, 9.82, 2.5], [13.21, 10.62, 6.73], [3.24, 11.69, 7.02], [11.15, 9.8, 11.79], [10.88, 3.13, 7.38], [7.58, 0.26, 2.69], [1.77, 0.74, 11.54], [12.94, 6.92, 4.6], [1.91, 2.4, 2.46], [2.47, 3.86, 7.88], [8.94, 0.84, 10.39]], "S": [[11.83, 2.37, 11.1], [4.87, 9.83, 13.49], [2.89, 0.39, 2.06], [9.52, 11.43, 12.59], [6.41, 11.52, 10.58], [3.51, 3.8, 1.56], [6.55, 2.22, 2.21], [9.16, 2.27, 6.04], [12.13, 9.37, 0.74], [2.09, 10.76, 5.29], [1.86, 11.21, 0.54], [1.77, 11.71, 8.68], [12.28, 0.81, 5.19], [5.95, 4.35, 13.15], [12.97, 5.92, 12.56], [13.29, 8.41, 9.63], [2.81, 2.77, 12.16], [10.85, 11.04, 6.82], [0.18, 2.74, 0.84], [0.35, 6.64, 6.43], [6.58, 5.07, 4.53], [10.06, 7.66, 12.47], [11.88, 13.67, 13.56], [1.61, 0.4, 5.25]], "Sb": [[5.33, 1.92, 5.24], [8.39, 3.83, 2.37], [9.93, 13.83, 5.33], [6.83, 2.87, 7.69], [0.14, 0.95, 8.78], [11.64, 6.99, 0.5]], "Se": [[7.14, 7.16, 7.52], [9.51, 9.58, 9.78], [6.96, 1.24, 11.6], [5.15, 10.5, 3.37], [0.48, 6.4, 2.77], [3.78, 13.1, 11.94], [13.21, 12.14, 2.93], [10.6, 7.36, 7.48], [8.65, 4.67, 10.54], [12.2, 9.22, 4.48], [8.55, 13.27, 8.52], [9.57, 3.24, 0.06], [4.83, 4.37, 8.93], [4.98, 10.1, 7.6], [12.82, 4.72, 9.3], [5.35, 7.84, 10.64], [3.13, 3.8, 5.5], [9.91, 0.59, 2.8], [8.2, 9.09, 1.38], [2.07, 5.77, 10.42], [1.82, 8.59, 12.55], [6.83, 13.43, 4.83], [7.21, 12.69, 0.87], [3.8, 7.34, 5.16], [5.28, 6.88, 1.97], [12.15, 12.53, 10.0], [11.15, 5.39, 4.25], [2.84, 1.4, 8.53]]}}, "density": {"method": "The volume that VASP's r²SCAN+rVV10 gave after the learned potential's quench.", "known_error": "It was about 4% under the measured density in 32 chalcogenide glasses and films.", "g_per_cm3": 4.18}, "thermal_conductivity": {"method": "Calculated by the harmonic theory of Allen and Feldman, in r²SCAN+rVV10 without spin, by our plane-wave PAW DFT code. That relaxed the cell's atoms again at its volume, to 0.003 eV/Å, and found its force constants by perturbation theory, at 300 eV and Γ. They were interpolated to 4×4×4 wavevectors, with the long-ranged forces of the Born charges. A mode's diffusivity sums its couplings to the others by the heat flux, and we gave that sum's delta function a Gaussian's standard deviation of 0.48 meV, which is four spacings of the lower half of the modes. The modes have Bose–Einstein statistics, and the structure is frozen at every temperature. Anharmonicity, the long free paths of sound waves, any electrons' heat and a film's interfaces are left out.", "known_error": "It usually reads low, and it failed its check on changes. For about 35 chalcogenide glasses and films at room temperature, it gave a median of about 0.75 of the measured value, and 0.6 to 1.15 for eight in ten. Most bulk selenides read about 0.7, as did Ge₂Sb₂Te₅, the best-measured film, while one laboratory's films and two Te-rich glasses mostly read high. It followed the changes among bulk Ge–Ga–Se glasses, but among like tellurides it did worse than assuming none. Other temperatures are unchecked, and many such glasses soften or crystallise below 600 K.", "at_300_k_w_per_m_k": 0.195, "along_x_y_and_z_at_300_k_w_per_m_k": [0.192, 0.192, 0.201], "by_temperature_w_per_m_k": {"100 K": 0.167, "150 K": 0.183, "200 K": 0.19, "250 K": 0.193, "300 K": 0.195, "400 K": 0.197, "500 K": 0.198, "600 K": 0.199}}, "dielectric_response": {"method": "Perturbation theory in r²SCAN+rVV10 by our DFT code, on one shifted k-point, with the ions' part from the harmonic modes at Γ. One soft mode can dominate that part in a cell.", "known_error": "These weren't checked against measurements, and defect levels in a quenched cell's gap can inflate them. In 99 chalcogenide cells the electronic constant was a median 6% above that of a method in VASP, and the static one 9%. In this cell, the program warned that the k-points may be too few for this response.", "electronic_dielectric_constant": 9.27, "static_dielectric_constant": 17.2, "mean_born_charges_e": {"Ge": 2.12, "S": -2.14, "Sb": 2.29, "Se": -1.76}}, "run_times": ["r²SCAN+rVV10 relaxation, perturbation theory with a field and Allen–Feldman sums in our DFT code (99 atoms): 653 s on 16 vCPUs (AMD EPYC)."]}